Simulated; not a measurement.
{"formula": "Pd2HfIn", "space_group": "Fm-3m", "property": "relaxed structure and ground state", "method": {"name": "revPBE", "program": "dft", "in_general": "The crystal is relaxed with density functional theory in a plane-wave PAW code, using revPBE, a GGA functional, with spin. DFT starts from a learned potential's guess (PET-MAD or PET-OMat) where that lies near the starting structure, and from the starting structure too where the guess goes far. A few collinear magnetic orders are tried wherever a moment survives, and the relaxation keeps the starting symmetry unless such an order lowers it. All this is at 0 K, for perfectly ordered crystals, without zero-point energy, spin–orbit coupling, a Hubbard U or long-range dispersion forces."}, "values": {"volume_Å3_per_atom": 18.29, "density_g_per_cm3": 11.49, "formation_energy_eV_per_atom": -0.659, "band_gap_eV": 0.0, "magnetic_order": "none"}, "structure": {"cell": {"a": 6.639}, "sites": [["Pd", "8c", 0.25, 0.25, 0.25], ["Hf", "4a", 0, 0, 0], ["In", "4b", 0.5, 0.5, 0.5]], "relaxed_in": "revPBE", "starting_structure": "a calculated one from the Materials Cloud three-dimensional crystals database, as copied in the data set Massive Atomic Diversity", "before_relaxation": {"space_group": "Fm-3m", "cell": {"a": 6.502}, "sites": [["Pd", "8c", 0.25, 0.25, 0.25], ["Hf", "4a", 0, 0, 0], ["In", "4b", 0.5, 0.5, 0.5]]}}, "notes_on_the_results": {"notes": ["Relaxed Pd₂HfIn: space group Fm-3m, 4 atoms in the primitive cell, 18.29 Å³ per atom, 11.49 g/cm³", "Neighbours: Pd has 4 Hf at 2.87 Å, 4 In at 2.87 Å and 6 Pd at 3.32 Å. Hf has 8 Pd at 2.87 Å and 6 In at 3.32 Å. In has 8 Pd at 2.87 Å and 6 Hf at 3.32 Å.", "Formation energy: −0.659 eV per atom, from fcc Pd (space group Fm-3m, ferromagnetic in revPBE, unlike the real metal), hcp Hf (space group P6_3/mmc) and tetragonal In (space group I4/mmm).", "Magnetism: no moments. No lower state came from starting with parallel or opposed spins.", "Band gap (revPBE): none, so it is a metal. The density of states at the Fermi level, averaged over about 0.1 eV, is 0.60 per eV per atom."]}, "run_times": {"this_calculation": ["revPBE single point, 8 runs: from 3 s (4 atoms, 432 k-points, light settings) to 8 s (8 atoms, 256 k-points, spin-polarised, light settings) on 4 vCPUs (AMD EPYC), summing to 38 s.", "revPBE relaxation, 2 runs (4 atoms): 6 s (8×8×8 k-mesh, 6 steps) and 6 s (14×14×14 k-mesh, 2 steps) on 4 vCPUs (AMD EPYC).", "revPBE single point with band energies (4 atoms, 9×9×9 k-mesh, bands at 108 k-points): 5 s on 4 vCPUs (AMD EPYC).", "Together these used 3.7 vCPU-minutes."]}}